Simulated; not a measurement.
{"formula": "Tl2InGaTe4", "space_group": "I-42m", "property": "orbital make-up of the electronic states", "method": {"name": "r²SCAN+rVV10, with Löwdin's projections of the states", "program": "our DFT code", "known_error": "In our tests on 61 crystals, our DFT code and VASP agreed within 0.05 eV on a centre and 1 point on a share nine times in ten, but another choice of orbitals often changes a share by 10 to 60% of itself, and typically moves a centre by 0.1 eV, or by 0.3 for an early metal's d and 0.7 for a metal's p."}, "notes": ["Our DFT code projects the states on free atoms' orbitals, made orthogonal by Löwdin's method, and our own script averages over energy, so counts and shares are approximate.", "A shell's centre is the mean energy of the middle 80% of its filled states, over all its element's atoms, and its marks are the means around their 10% and 90% points. Its count includes its share of the bonds, so a formally empty shell has one too.", "Energies are from the valence-band top, and states are counted down to −17 eV. A shell may have gaps between its marks, so its centre is a mean and needn't be a level. Weight in a distant band can pull a mark far out, and the centre too.", "The shares of the highest filled and the lowest empty state are means over any states that are degenerate with them. Those within 0.3 eV can differ, since a flatter band nearby can outweigh that state.", "The rest of the states lies in shells that aren't named, such as most elements' outer s, or in no orbital, as between the atoms.", "These states are calculated without spin–orbit coupling, which would split In 5p, Te 5p and Tl 6p.", "The remaining notes are on the crystal's structure and ground state.", "Without spin–orbit coupling, a narrow gap in r²SCAN+rVV10 of a compound of Sb, Te, Hg or Tl can be too wide as well as too narrow."], "structure": {"cell": {"a": 8.494, "c": 7.043}, "sites": [["Tl", "4c", 0, 0.5, 0], ["In", "2a", 0, 0, 0], ["Ga", "2b", 0, 0, 0.5], ["Te", "8i", 0.1743, 0.1743, 0.2669]], "relaxed_in": "r²SCAN+rVV10", "starting_structure": "a calculated one from the Open Quantum Materials Database"}, "values": {"filled_shells": {"Tl 6s": {"electrons_per_atom": 1.9, "centre_eV": -4.95, "lower_mark_eV": -6.5, "upper_mark_eV": -1.3}, "Tl 6p": {"electrons_per_atom": 1.1, "centre_eV": null, "lower_mark_eV": null, "upper_mark_eV": -1.3}, "In 5s": {"electrons_per_atom": 1.1, "centre_eV": -5.86, "lower_mark_eV": -11.3, "upper_mark_eV": -3.4}, "In 5p": {"electrons_per_atom": 1.7, "centre_eV": null, "lower_mark_eV": null, "upper_mark_eV": -1.4}, "Ga 4s": {"electrons_per_atom": 1.2, "centre_eV": -6.72, "lower_mark_eV": -11.8, "upper_mark_eV": -4.2}, "Ga 4p": {"electrons_per_atom": 1.8, "centre_eV": null, "lower_mark_eV": null, "upper_mark_eV": -1.6}, "Te 5s": {"electrons_per_atom": 1.7, "centre_eV": -10.75, "lower_mark_eV": -11.9, "upper_mark_eV": -6.6}, "Te 5p": {"electrons_per_atom": 4.3, "centre_eV": -2.21, "lower_mark_eV": -5.4, "upper_mark_eV": -0.8}}, "shares_within_0.3_eV_of_the_valence_band_top_percent": {"Te 5p": 70, "Tl 6s": 26, "Tl 6p": 2, "the rest": 1}, "shares_within_0.3_eV_of_the_conduction_band_bottom_percent": {"Tl 6p": 33, "Te 5p": 25, "In 5s": 15, "Ga 4s": 13, "Te 5s": 7, "Ga 4p": 2, "In 5p": 2, "the rest": 3}, "shares_of_the_highest_filled_state_percent": {"Te 5p": 70, "Tl 6s": 29, "the rest": 1}, "shares_of_the_lowest_empty_state_percent": {"Te 5p": 26, "In 5s": 22, "Tl 6p": 22, "Ga 4s": 19, "Te 5s": 5, "Ga 4p": 2, "In 5p": 2, "the rest": 3}}, "ground_state": {"method": "r²SCAN+rVV10", "program": "our DFT code", "energy_above_hull_meV_per_atom": 3, "magnetic_order": "none"}, "notes_on_the_results": {"notes": ["Part of Tl 6p lies far down, among the s bands, which pull its lower mark down to −11.2 eV, and can pull its centre too, which comes out at −4.02 eV, so neither is given as a value.", "Part of In 5p lies far down, among the s bands, which pull its lower mark down to −11.2 eV, and can pull its centre too, which comes out at −4.72 eV, so neither is given as a value.", "Part of Ga 4p lies far down, among the s bands, which pull its lower mark down to −11.1 eV, and can pull its centre too, which comes out at −4.78 eV, so neither is given as a value."]}, "run_times": {"this_property": ["Our DFT code, r²SCAN+rVV10 single point with density of states (8 atoms, 6×6×6 k-mesh, 10×10×10 k-mesh for the density of states): 37 s on 16 vCPUs (Intel Xeon)."]}}